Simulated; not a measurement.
{"formula": "Ta4CrMn", "space_group": "P4/mmm", "property": "plasma frequency and Fermi velocity", "method": {"name": "r²SCAN", "program": "The DFT code and BoltzTraP2 26.3.1", "known_error": "In our tests on 28 metals, its plasma frequencies missed the measured ones by 13% in the median and were mostly too high, most of all in the magnets Fe and FeSn, at 1.7 and 2.6 times the measured."}, "notes": ["BoltzTraP2 interpolated the bands from 216 irreducible k-points. The sums over the Fermi surface are at 300 K, without spin–orbit coupling. The plasma frequency is Drude's, unscreened. All electrons are taken to have one mean free path λ, which isn't calculated. Correlations that make electrons heavier are left out.", "These are the figures of the magnetic order that is given, and can change much with that order.", "The remaining notes are on the crystal's structure and ground state.", "r²SCAN puts the magnetic metals Cr, Fe and Co too low in energy beside many of their compounds, so one that has been made can seem unstable, most of all where that element is among its competing phases."], "caution": "The crystal's structure or ground state is in some doubt; see the notes after the results.", "structure": {"cell": {"a": 3.105, "c": 9.74}, "sites": [["Ta", "2g", 0, 0, 0.3462], ["Ta", "2h", 0.5, 0.5, 0.1552], ["Cr", "1a", 0, 0, 0], ["Mn", "1d", 0.5, 0.5, 0.5]], "relaxed_in": "r²SCAN", "starting_structure": "a guess, made by putting other elements into a known structure and scaling its cell"}, "values": {"plasma_frequency_eV": 5.53, "rms_fermi_velocity_1e5_m_per_s": 5.4, "resistivity_times_mean_free_path_1e-16_ohm_m2": 9.21, "lowest_plasma_frequency_eV": 4.13, "highest_plasma_frequency_eV": 6.11, "resistivity_times_mean_free_path_along_best_axis_1e-16_ohm_m2": 7.46, "resistivity_times_mean_free_path_along_worst_axis_1e-16_ohm_m2": 17.4, "spin_polarisation_of_current_percent": -5}, "ground_state": {"method": "r²SCAN", "program": "dft", "energy_above_hull_meV_per_atom": 41, "magnetic_order": "ferromagnetic", "kind_of_order_is_decided_in_this_method": false}, "notes_on_the_results": {"notes": ["The plasma frequency is 6.11 eV in the ab plane and 4.13 along c, with a root mean square of 5.53.", "The resistivity times λ is 7.46 × 10⁻¹⁶ Ω m² in the ab plane and 17.4 along c, with a harmonic mean of 9.21.", "The mean plasma frequency is 3.82 eV for the majority spin and 4.01 eV for the minority spin, which add in squares. In these sums the two spins have 0.25 and 0.38 states per eV and atom, with root-mean-square velocities of 5.91 and 5.03 × 10⁵ m/s. With one relaxation time, the current's spin polarisation is 5%, in favour of the minority spin.", "The remaining notes are on the crystal's structure and ground state.", "The magnetic order is undecided, since the lowest states are too close to rank with confidence. DFT often gives a metal weak moments that the real one lacks, so this one's may not be real."]}, "run_times": {"this_property": ["r²SCAN single point with band energies (6 atoms, 968 k-points, bands at 90 k-points, spin-polarised): 30 s on 4 vCPUs (AMD EPYC).", "r²SCAN single point with band energies, 2 runs (6 atoms, 968 k-points, spin-polarised): 14 s (bands at 216 k-points) and 14 s (bands at 320 k-points) on 16 vCPUs (AMD EPYC).", "BoltzTraP2, band interpolation and Boltzmann transport, 2 runs (6 atoms, 12 bands): 11 s (216 irreducible k-points) and 12 s (90 irreducible k-points) on 4 vCPUs (AMD EPYC).", "Together these used 11 vCPU-minutes."]}}